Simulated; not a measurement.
{"formula": "Cd4Te2SeS", "space_group": "I-42m", "property": "point defect", "of": {"defect": "Cd vacancy"}, "method": {"name": "DD-RSH-CAM supercell at one k-point, with the atoms held where r²SCAN+rVV10 left them after a search in PBEsol, and corrected for its size", "program": "VASP 6.6.1, with our DFT code for the band gap and the permittivities, and pydefect 0.10.1 for the correction", "known_error": "This sort of defect wasn't checked systematically, but donors' levels deeper than 0.1 eV were 0.4 eV from measured ones on average, and anion vacancies' 0.2 eV."}, "notes": ["Charges from +4 to −2 were calculated, in a supercell of 48 atoms whose images lie 11.7 Å apart. There, at one mean-value k-point, away from Γ, VASP relaxed 33 defect structures with PBEsol, and then, with r²SCAN+rVV10, the best at each charge that the defect held. A relaxation stops, often at its first step in the second functional, once it is predicted to gain under 4 meV more in the first or 8 meV in the second, and that gain is counted. One that runs out of steps may have up to 50 meV left. The size correction (after Kumagai and Oba) uses a static permittivity of 10.2 to 10.3 by axis.", "VASP then ran DD-RSH-CAM on seven of the defect's structures and on the perfect cell, with the atoms held. Those are the states that were stable in r²SCAN or might become so, and the hybrid hasn't tested any other charge. The valence-band top is the perfect cell's highest level, moved by r²SCAN's step from its k-point to the true top, and the gap of 1.8 eV is DD-RSH-CAM's by our DFT code. These values leave out spin–orbit coupling, which narrows the ground state's gap by 0.21 eV. DD-RSH-CAM's share of exact exchange falls from 100% at short range to 14% at long range, which is the inverse of the crystal's electronic permittivity, and is half way between at 0.4 Å.", "The remaining notes are on the crystal's structure and ground state.", "Without spin–orbit coupling, a narrow gap in r²SCAN+rVV10 of a compound of Sb, Te, Hg or Tl can be too wide as well as too narrow.", "With spin–orbit coupling a gap in r²SCAN+rVV10 is usually too narrow, so it needn't be nearer the real one than the gap without."], "caution": "Some of these results are doubtful; see the notes after them.", "values": {"host_band_gap_eV": 1.76, "stable_charges": [2, 0, -1, -2], "transition_levels": [{"charges": "+2/0", "above_valence_band_eV": 0.45, "below_conduction_band_eV": 1.31}, {"charges": "0/-1", "above_valence_band_eV": 0.94, "below_conduction_band_eV": 0.82}, {"charges": "-1/-2", "above_valence_band_eV": 1.09, "below_conduction_band_eV": 0.67}]}, "structure": {"cell": {"a": 6.262, "c": 12.422}, "sites": [["Cd", "8i", 0.2426, 0.2426, 0.3871], ["Te", "4d", 0, 0.5, 0.25], ["Se", "2a", 0, 0, 0], ["S", "2b", 0, 0, 0.5]], "relaxed_in": "r²SCAN+rVV10", "starting_structure": "a calculated one from the Alexandria database"}, "ground_state": {"method": "r²SCAN+rVV10", "program": "our DFT code", "energy_above_hull_meV_per_atom": 26, "magnetic_order": "none"}, "notes_on_the_results": {"notes": ["As the Fermi level rises through the gap, the defect's charge goes from +2 to 0, then −1, then −2. (+2/0) lies 0.45 eV above the valence-band top and 1.31 eV below the conduction-band bottom. It takes more than one electron at once (negative U), and there the charge +1 lies 0.60 eV higher. (0/−1) lies 0.94 eV above the valence-band top and 0.82 eV below the conduction-band bottom. (−1/−2) lies 1.09 eV above the valence-band top and 0.67 eV below the conduction-band bottom.", "Counting from the valence-band top, the study from r²SCAN+rVV10's energies, in HSE06's gap of 1.4 eV, has (+2/0) at 0.12 eV; (0/−2) at 0.69 eV. That puts (+2/0) 1.26 eV and (0/−2) 0.69 eV below HSE06's conduction-band bottom.", "At a charge of −2, its nearest S (at first 2.57 Å away) moves about 0.05 Å inwards, its nearest Se (at first 2.68 Å away) moves about 0.15 Å inwards, and its 2 nearest Te (at first 2.79 Å away) move about 0.35 Å inwards. At a charge of −1, with one unpaired electron and 72% of the atoms' spin on two Te, its nearest S (at first 2.57 Å away) moves about 0.05 Å inwards, its nearest Se (at first 2.68 Å away) moves about 0.1 Å inwards, and its 2 nearest Te (at first 2.79 Å away) move about 0.4 Å inwards. At a charge of 0, its nearest S (at first 2.57 Å away) moves about 0.1 Å inwards, its nearest Se (at first 2.68 Å away) moves about 0.1 Å inwards, and its 2 nearest Te (at first 2.79 Å away) move about 0.65 Å inwards, and two Te have formed a bond of 2.85 Å. At a charge of +2, one Te atom nearby moves 3.3 Å, into the empty site, and then has 1 S at 2.73 Å, 1 Se at 2.78 Å and 1 Te at 2.82 Å.", "At a charge of 0 at least one starting structure didn't settle, or rearranged the whole cell, and is left out. At a charge of 0 or above, the vacancy's holes can bond the anions around it in many ways. So further starting structures brought those anions together, or moved one towards the empty site. The most promising new structures, if any, were also relaxed in r²SCAN+rVV10, and count where it finds them clearly lower. A still lower one isn't ruled out.", "At a charge of +2 it has in effect become Te on Cd's site beside a vacancy of Te. No barrier to that change was calculated, so a plain vacancy may persist, with other levels. Only the nearest neighbours are listed, so longer bonds may be left out.", "The charge −1 is stable by only 0.08 eV, which is within this method's error, so it may not be stable at all."]}, "run_times": {"this_property": ["Our DFT code, r²SCAN DFPT permittivity and Born charges with their ground state (8 atoms, 5×5×5 k-mesh, 9×9×9 k-mesh for the density and further k-points of its own for the field's response): 2.9 min on 4 vCPUs (Intel Xeon 6975P-C).", "Our DFT code, RPA@r²SCAN dielectric matrix at one q-point with its ground state (8 atoms, 4 k-points, 1,016 empty bands, 150 eV screening cutoff): 25 s on 16 vCPUs (AMD EPYC).", "Our DFT code, DD-RSH-CAM single point (8 atoms, 75 k-points): 67 s on 16 vCPUs (AMD EPYC).", "Our DFT code, DD-RSH-CAM's screened stand-in single point with band energies (8 atoms, 75 k-points, bands at 1 k-point): 74 s on 16 vCPUs (Intel Xeon).", "Our DFT code, r²SCAN single point, 2 runs (8 atoms): 8 s (36 k-points) and 11 s (147 k-points) on 4 vCPUs (Intel Xeon).", "Our DFT code, r²SCAN single point with band energies, 3 runs (8 atoms): from 9 s (5×5×5 k-mesh, bands at 3 k-points) to 32 s (5×5×5 k-mesh, bands at 61 k-points) on 4 vCPUs (Intel Xeon), summing to 52 s.", "Our DFT code, HSE06 single point with band energies (8 atoms, 75 k-points, bands at 1 k-point): 85 s on 16 vCPUs (Intel Xeon).", "Our DFT code, r²SCAN DFPT Γ-point phonons, permittivity and Born charges with their ground state (8 atoms, 5×5×5 k-mesh, 9×9×9 k-mesh for the density and further k-points of its own for the field's response): 3.0 min on 4 vCPUs (Intel Xeon 6975P-C).", "pydefect, finite-size charge corrections, 34 runs: 2 to 4 s each on 4 vCPUs, summing to 86 s.", "Its runs, timed or not, include those on the perfect crystal, and the semilocal search for the defect's structures."]}}